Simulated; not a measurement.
{"formula": "TeO2", "space_group": "P2_12_12_1", "property": "core-level binding energy in X-ray photoemission", "of": {"line": "Te 3d5/2"}, "method": {"name": "HSE06 without the valence electrons' spin–orbit coupling, with a core electron taken out of one atom in a supercell of 48 atoms, and the valence electrons relaxed (ΔSCF)", "program": "dft", "known_error": "In our tests without moments, this calculation in HSE06 put 15 measured lines of elements past Ti too low by 0.4 to 2.8 eV, so only differences between one element's crystals should be set against measurements."}, "notes": ["The hole leaves the supercell charged. The DFT code adds 0.50 eV for its periodic images, with the electrons' permittivity of 4.4 to 4.9 that it gives in r²SCAN.", "Counted from the valence band's top, an energy tells as much of that top as of the atom's charge, and a spectrum that is counted from the Fermi level would lie higher.", "The energies are the calculation's own, with no measured line to set their scale. In the supercell, the DFT code's search for a lower state of the electrons was off. Satellites, vibrations and surfaces are left out.", "The remaining notes are on the crystal's structure and ground state.", "The gap in r²SCAN is typically 20 to 30% too narrow, by our tests.", "With spin–orbit coupling a gap in r²SCAN is usually too narrow, so it needn't be nearer the real one than the gap without."], "values": {"binding_energy_from_the_valence_band_top_eV": 570.94, "counted_from": "the valence band's top"}, "structure": {"cell": {"a": 4.433, "b": 4.882, "c": 8.785}, "sites": [["Te", "4a", 0.1184, 0.0321, 0.3975], ["O", "4a", 0.1712, 0.2464, 0.2246], ["O", "4a", 0.2252, 0.3572, 0.5397]], "relaxed_in": "r²SCAN", "starting_structure": "a measured one from the Crystallography Open Database"}, "ground_state": {"method": "r²SCAN", "program": "dft", "energy_above_hull_meV_per_atom": 0, "magnetic_order": "none"}, "notes_on_the_results": {"notes": ["The same calculation in plain r²SCAN gives 574.00 eV. Part of that difference is the core's own, and alike in all of the element's crystals."]}, "run_times": {"this_property": ["HSE06 single point (12 atoms, 36 k-points): 17 s on 16 vCPUs (AMD EPYC).", "r²SCAN DFPT permittivity and Born charges with their ground state (12 atoms, 48 k-points, further k-points of its own for the field's response): 16 s on 16 vCPUs (AMD EPYC).", "pydefect, image-charge correction: 4 s on 4 vCPUs (AMD EPYC).", "HSE06 ΔSCF core-level binding energy from a ground state and a spin-polarised core-hole run (48 atoms, 9 k-points): 25 min on 16 vCPUs (AMD EPYC).", "r²SCAN single point (12 atoms, 36 k-points): 9 s on 4 vCPUs (AMD EPYC).", "r²SCAN ΔSCF core-level binding energy from a ground state and a spin-polarised core-hole run (48 atoms, 9 k-points): 68 s on 16 vCPUs (AMD EPYC).", "Together these used 7.2 vCPU-hours."]}}